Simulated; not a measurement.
{"formula": "CuCrZrS4", "space_group": "Cm", "property": "band gap", "method": {"name": "HSE06, without phonons or spin–orbit coupling", "program": "dft", "known_error": "In our tests on 44 magnetic insulators of 3d metals, HSE06 missed the measured gap, mostly an edge of absorption, by 0.7 eV on average, and was usually too wide."}, "notes": ["Whether the gap is direct is judged in the zone of the magnetic cell, which is twice as large as the crystal's primitive cell and folds its bands.", "HSE06 can open a false gap in a magnetic chalcogenide, pnictide or intermetallic compound of V, Cr, Fe, Co or Ni that is really a metal, or make a real gap far too wide: in one of our tests three times the measured one.", "The remaining notes are on the crystal's structure and ground state.", "r²SCAN can choose the wrong magnetic order, or give one to a crystal that really has none."], "caution": "The crystal's structure or ground state is in some doubt; see the notes after the results.", "values": {"band_gap_eV": 1.37, "gap_type": "indirect", "least_direct_gap_eV": 1.66}, "structure": {"cell": {"a": 16.245, "b": 3.599, "c": 6.189, "beta": 130.21}, "sites": [["Cu", "2a", 0, 0, 0], ["Cr", "2a", 0.2179, 0, 0.3703], ["Zr", "2a", 0.712, 0, 0.8662], ["S", "2a", 0.0973, 0, 0.4848], ["S", "2a", 0.3265, 0, 0.2308], ["S", "2a", 0.5959, 0, 0.0099], ["S", "2a", 0.8229, 0, 0.698]], "relaxed_in": "r²SCAN", "starting_structure": "a calculated one from the Materials Project"}, "ground_state": {"method": "r²SCAN", "program": "dft", "energy_above_hull_meV_per_atom": 52, "band_gap_eV": 0.81, "magnetic_order": "antiferromagnetic"}, "notes_on_the_results": {"notes": ["The remaining notes are on the crystal's structure and ground state.", "The crystal's relaxation moved far from the starting structure.", "The crystal lies 52 meV per atom above another structure of this formula, one from the Materials Project in space group Imma."]}, "run_times": {"this_property": ["HSE06 single point with band energies (14 atoms, 36 k-points, bands at 7 k-points, spin-polarised): 82 s on 16 vCPUs (Intel Xeon)."]}}